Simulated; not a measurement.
{"formula": "HfPd6Ga", "space_group": "P4/mmm", "property": "orbital make-up of the electronic states", "method": {"name": "r²SCAN, with Löwdin's projections of the states", "program": "our DFT code", "known_error": "In our tests on 61 crystals, our DFT code and VASP agreed within 0.05 eV on a centre and 1 point on a share nine times in ten, but another choice of orbitals often changes a share by 10 to 60% of itself, and typically moves a centre by 0.1 eV, or by 0.3 for an early metal's d and 0.7 for a metal's p."}, "notes": ["Our DFT code projects the states on free atoms' orbitals, made orthogonal by Löwdin's method, and our own script averages over energy, so counts and shares are approximate.", "A shell's centre is the mean energy of the middle 80% of its filled states, over all its element's atoms, and its marks are the means around their 10% and 90% points. Its count includes its share of the bonds, so a formally empty shell has one too.", "Energies are from the Fermi level, and states are counted down to −12 eV, or −17 for Hf 5d, Ga 4s and Ga 4p. A shell may have gaps between its marks, so its centre is a mean and needn't be a level. Weight in a distant band can pull a mark far out, and the centre too.", "Densities of states are of both spins, and are converged to about 5%, except beside narrow peaks and in dips. Those at the Fermi level are averaged over about 0.1 eV, so beside a steep edge they take in its tail.", "The rest of the states lies in shells that aren't named, such as most elements' outer s, or in no orbital, as between the atoms. Most metals' empty p shells aren't projected on, so their neighbours' counts and shares take in part of that weight.", "These states are calculated without spin–orbit coupling, which would split Hf 5d."], "caution": "The crystal's structure or ground state is in some doubt; see the notes after the results.", "structure": {"cell": {"a": 5.588, "c": 3.912}, "sites": [["Hf", "1a", 0, 0, 0], ["Pd", "2f", 0, 0.5, 0], ["Pd", "4k", 0.2516, 0.2516, 0.5], ["Ga", "1c", 0.5, 0.5, 0]], "relaxed_in": "r²SCAN", "starting_structure": "a calculated one from the Alexandria database"}, "values": {"filled_shells": {"Hf 5d": {"electrons_per_atom": 2.7, "centre_eV": -3.2, "lower_mark_eV": -5.1, "upper_mark_eV": -0.9}, "Pd 4d": {"electrons_per_atom": 9.3, "centre_eV": -2.9, "lower_mark_eV": -4.8, "upper_mark_eV": -1.0}, "Ga 4s": {"electrons_per_atom": 1.3, "centre_eV": -6.35, "lower_mark_eV": -8.3, "upper_mark_eV": -1.0}, "Ga 4p": {"electrons_per_atom": 1.9, "centre_eV": -3.91, "lower_mark_eV": -5.7, "upper_mark_eV": -1.3}}, "states_at_the_fermi_level_per_eV_per_atom": 0.29, "mean_states_per_eV_per_atom_in_ranges_from_the_fermi_level": {"−1.5 to 0 eV": 0.97, "−0.3 to 0 eV": 0.57, "0 to 0.3 eV": 0.19, "0 to 1.5 eV": 0.25}, "shares_at_the_fermi_level_percent": {"Pd 4d": 58, "Hf 5d": 9, "Ga 4p": 6, "Ga 4s": 1, "the rest": 25}, "states_at_the_fermi_level_per_eV_per_atom_of_its_element": {"Hf 5d": 0.21, "Pd 4d": 0.23, "Ga 4s": 0.033, "Ga 4p": 0.15}}, "ground_state": {"method": "r²SCAN", "program": "our DFT code", "energy_above_hull_meV_per_atom": 17, "magnetic_order": "none"}, "notes_on_the_results": {"notes": ["Within 1.5 eV of the Fermi level the density of states, per eV and atom and averaged over about 0.1 eV, is highest (1.78) at the lower end of that range. Within 1.5 eV of the Fermi level it is lowest (0.15) at +0.35 eV.", "The remaining notes are on the crystal's structure and ground state.", "Another structure of this formula, one built by analogy with a form of HfPt₆Ga, in space group P4/mmm too but with its atoms arranged differently, lies 16 meV per atom below the crystal."]}, "run_times": {"this_property": ["Our DFT code, r²SCAN single point with density of states (8 atoms, 441 k-points, 2,448-point k-mesh for the density of states): 17 s on 16 vCPUs (AMD EPYC)."]}}